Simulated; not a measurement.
{"series": "Substitutional O at the Frank partial of interstitial type in diamond-cubic elements", "what_changes": "the host", "about": "These values are gathered from the members' own records, and the series may have further members that aren't given here. A pair of members is compared in the methods that have both. The methods disagree on it if two put it in opposite orders, each by more than any stated margin, and it's otherwise too close to tell if one is within that margin. Signs are counted likewise. A percentage is null where the mean size is within the margin. Agreement between methods doesn't show that they're right.", "quantities": [{"quantity": "the binding energy at the best place found, with the Fermi level at mid-gap unless a note says otherwise, in eV (positive for attraction)", "methods_and_checks": ["Plane-wave PAW DFT, on periodic arrays of dislocations 1 to 4 nm apart. r²SCAN relaxed the structures, and the other methods are single points. This kind of calculation missed its small check against measurements. In Si, r²SCAN binds neutral O 44% and neutral B 90% more strongly than measured, and neutral Au 53% more weakly, though measurements average over sites. A weaker check of sites, mostly against images of nitride alloys, passed with 9 of 10: in eight cases in GaN, AlN and diamond (four from one experiment) r²SCAN puts the solute on the observed side of the core, as its size alone would, and in GaN it picks the dislocation that gathers more Al, but not the one that gathers more Mg. Binding energies in other hosts, and the charge levels, are unchecked."], "members": [{"member": "diamond", "r²SCAN": 5.85, "HSE06": 6.14, "dielectric-dependent r²SCAN hybrid": 5.97}, {"member": "Si", "r²SCAN": 2.05, "HSE06": 2.17, "dielectric-dependent r²SCAN hybrid": 2.14}], "agreement": {"margin": 0.03, "all methods": {"on_each_member's_sign": {"agree": 2, "disagree": 0}, "on_each_pair's_order": {"agree": 1, "disagree": 0}}, "HSE06 against r²SCAN": {"on_each_member's_sign": {"agree": 2, "disagree": 0}, "on_each_pair's_order": {"agree": 1, "disagree": 0}, "mean_difference": 0.205, "mean_absolute_difference_as_percent_of_the_mean_size": 5.2, "mean_absolute_difference_in_changes_between_members_as_percent_of_their_mean_size": 4.5}, "dielectric-dependent r²SCAN hybrid against r²SCAN": {"on_each_member's_sign": {"agree": 2, "disagree": 0}, "on_each_pair's_order": {"agree": 1, "disagree": 0}, "mean_difference": 0.105, "mean_absolute_difference_as_percent_of_the_mean_size": 2.7, "mean_absolute_difference_in_changes_between_members_as_percent_of_their_mean_size": 0.8}}}]}